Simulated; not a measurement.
{"formula": "KNa6Au4", "space_group": "P-6m2", "property": "Bader charges", "method": {"name": "r²SCAN, with Bader's analysis of the density", "program": "our DFT code", "known_error": "In our tests on over 100 crystals, our DFT code's and VASP's mean charges of an element differed by 0.01 e in the median, and by about 0.3 e at most, in perchlorates, where our DFT code's match a calculation with all the electrons."}, "notes": ["Sites are numbered by element in the order of the structure's list, and are given only where an element's atoms differ by 0.05 e or more.", "A Bader charge is not an oxidation state: in a salt it's usually smaller, and in an alloy it also counts how the atoms share the space.", "Our own script averages the atoms' charges, and gives any maximum of the density on a bond between two like atoms of a non-metal or metalloid to those atoms.", "Electrons between the atoms, as in an electride, count as an atom's unless the density has a maximum there.", "The values leave out spin–orbit coupling."], "structure": {"cell": {"a": 8.371, "c": 4.789}, "sites": [["K", "1a", 0, 0, 0], ["Na", "3j", 0.5337, 0.4663, 0], ["Na", "3k", 0.197, 0.803, 0.5], ["Au", "1c", "1/3", "2/3", 0], ["Au", "3k", 0.781, 0.219, 0.5]], "relaxed_in": "r²SCAN", "starting_structure": "a calculated one from the Alexandria database"}, "values": {"mean_charges_e": {"K": 0.73, "Na": 0.76, "Au": -1.33}, "charges_of_unlike_sites_e": {"Au1": -1.66, "Au2": -1.22}, "mean_basin_volumes_Å3": {"K": 27.6, "Na": 11.0, "Au": 49.3}}, "ground_state": {"method": "r²SCAN", "program": "our DFT code", "energy_above_hull_meV_per_atom": 35, "magnetic_order": "none"}, "run_times": {"this_property": ["Our DFT code, r²SCAN single point with Bader charges (11 atoms, 360 k-points): 49 s on 4 vCPUs (Intel Xeon)."]}}